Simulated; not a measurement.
{"formula": "MgNiF5", "space_group": "C2/c", "property": "a calculation that gave no result", "of": {"calculation": "magnetocrystalline anisotropy", "settings": {"functional": "r2SCAN", "self-consistent": false}}, "method": {"name": "magnetocrystalline anisotropy, for the crystal as relaxed in r²SCAN+U (U = 2.4 eV on Ni)", "program": "dft"}, "notes": ["The remaining notes are on the crystal's structure and ground state.", "In our tests on five chlorides and bromides, the gap in r²SCAN with a U was up to 1.5 eV too narrow. We have tested no fluoride, whose gap may be several eV too narrow.", "r²SCAN+U can choose the wrong magnetic order, or give one to a crystal that really has none."], "structure": {"cell": {"a": 8.341, "b": 5.854, "c": 7.425, "beta": 117.35}, "sites": [["Mg", "4e", 0, 0.466, 0.25], ["Ni", "4a", 0, 0, 0], ["F", "4e", 0, 0.122, 0.25], ["F", "8f", 0.0264, 0.3012, 0.9585], ["F", "8f", 0.2389, 0.0382, 0.6348]], "relaxed_in": "r²SCAN+U (U = 2.4 eV on Ni)", "starting_structure": "a calculated one from the Materials Project"}, "ground_state": {"method": "r²SCAN+U", "program": "dft", "energy_above_hull_meV_per_atom": 43, "magnetic_order": "antiferromagnetic"}, "notes_on_the_results": {"notes": ["The anisotropy is not settled, since second variation couldn't be solved, and self-consistent runs alone aren't made for an order of so low a symmetry. The finest k-mesh has 60 points, with a smearing of 0.05 eV."]}, "run_times": {"this_calculation": ["r²SCAN single point with force-theorem magnetic anisotropy, stopped by an error (14 atoms, 60 k-points, spin-polarised): 38 s on 16 vCPUs (AMD EPYC).", "r²SCAN single point (14 atoms, 60 k-points, spin-polarised): 93 s on 4 vCPUs (AMD EPYC).", "pymatgen, Ewald sums of magnetic dipoles: 1 s on 4 vCPUs (AMD EPYC).", "Together these used 16 vCPU-minutes."]}}